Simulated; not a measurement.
{"formula": "Sr2Ir3PdAs4", "space_group": "P-4m2", "property": "plasma frequency and Fermi velocity", "method": {"name": "r²SCAN", "program": "The DFT code and BoltzTraP2 26.3.1", "known_error": "In our tests on 28 metals, its plasma frequencies missed the measured ones by 13% in the median and were mostly too high, most of all in the magnets Fe and FeSn, at 1.7 and 2.6 times the measured."}, "notes": ["BoltzTraP2 interpolated the bands from 680 irreducible k-points. The sums over the Fermi surface are at 300 K, without spin–orbit coupling. The plasma frequency is Drude's, unscreened. All electrons are taken to have one mean free path λ, which isn't calculated. Correlations that make electrons heavier are left out."], "structure": {"cell": {"a": 4.42, "c": 9.789}, "sites": [["Sr", "2g", 0, 0.5, 0.2564], ["Ir", "1a", 0, 0, 0], ["Ir", "2g", 0, 0.5, 0.6139], ["Pd", "1b", 0.5, 0.5, 0], ["As", "1c", 0.5, 0.5, 0.5], ["As", "1d", 0, 0, 0.5], ["As", "2g", 0, 0.5, 0.866]], "relaxed_in": "r²SCAN", "starting_structure": "a calculated one from the Alexandria database"}, "values": {"plasma_frequency_eV": 3.74, "rms_fermi_velocity_1e5_m_per_s": 5.06, "resistivity_times_mean_free_path_1e-16_ohm_m2": 18.5, "lowest_plasma_frequency_eV": 2.02, "highest_plasma_frequency_eV": 4.35, "resistivity_times_mean_free_path_along_best_axis_1e-16_ohm_m2": 13.8, "resistivity_times_mean_free_path_along_worst_axis_1e-16_ohm_m2": 59.6}, "ground_state": {"method": "r²SCAN", "program": "dft", "energy_above_hull_meV_per_atom": 64, "magnetic_order": "none"}, "notes_on_the_results": {"notes": ["The plasma frequency is 4.35 eV in the ab plane and 2.02 along c, with a root mean square of 3.74. On their own k-mesh, these sums have 0.40 states per eV and atom at the Fermi level.", "The resistivity times λ is 13.8 × 10⁻¹⁶ Ω m² in the ab plane and 59.6 along c, with a harmonic mean of 18.5."]}, "run_times": {"this_property": ["r²SCAN single point with band energies (10 atoms, 256 k-points, bands at 50 k-points): 22 s on 4 vCPUs (AMD EPYC).", "r²SCAN single point with band energies, 6 runs (10 atoms, 256 k-points): from 16 s (bands at 126 k-points) to 1.9 min (bands at 320 k-points) on 16 vCPUs, summing to 4.3 min.", "BoltzTraP2, band interpolation and Boltzmann transport, 4 runs (10 atoms, 7 bands): from 3 s (50 irreducible k-points) to 6 s (680 irreducible k-points) on 4 vCPUs (AMD EPYC), summing to 16 s.", "Together these used 72 vCPU-minutes."]}}